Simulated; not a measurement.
{"formula": "YScNi10", "space_group": "Pmmm", "property": "Bader charges", "method": {"name": "r²SCAN, with Bader's analysis of the density", "program": "our DFT code", "known_error": "In our tests on over 100 crystals, our DFT code's and VASP's mean charges of an element differed by 0.01 e in the median, and by about 0.3 e at most, in perchlorates, where our DFT code's match a calculation with all the electrons."}, "notes": ["Sites are numbered by element in the order of the structure's list, and are given only where an element's atoms differ by 0.05 e or more.", "A Bader charge is not an oxidation state: in a salt it's usually smaller, and in an alloy it also counts how the atoms share the space.", "Our own script averages the atoms' charges, and gives any maximum of the density on a bond between two like atoms of a non-metal or metalloid to those atoms.", "Electrons between the atoms, as in an electride, count as an atom's unless the density has a maximum there.", "The remaining notes are on the crystal's structure and ground state.", "r²SCAN can give a metal moments that are too large, or that the real one lacks, and can choose the wrong order."], "structure": {"cell": {"a": 3.916, "b": 4.77, "c": 8.27}, "sites": [["Y", "1a", 0, 0, 0], ["Sc", "1g", 0, 0.5, 0.5], ["Ni", "1d", 0.5, 0, 0.5], ["Ni", "1f", 0.5, 0.5, 0], ["Ni", "2q", 0, 0, 0.3402], ["Ni", "2r", 0, 0.5, 0.1753], ["Ni", "4v", 0.5, 0.2516, 0.2541]], "relaxed_in": "r²SCAN", "starting_structure": "a calculated one from the Alexandria database"}, "values": {"mean_charges_e": {"Y": 1.74, "Sc": 1.67, "Ni": -0.34}, "charges_of_unlike_sites_e": {"Ni1": -0.3, "Ni2": -0.34, "Ni3": -0.37, "Ni4": -0.38, "Ni5": -0.32}, "mean_basin_volumes_Å3": {"Y": 14.0, "Sc": 10.8, "Ni": 13.0}}, "ground_state": {"method": "r²SCAN", "program": "our DFT code", "energy_above_hull_meV_per_atom": 8, "magnetic_order": "ferromagnetic"}, "run_times": {"this_property": ["Our DFT code, r²SCAN single point with Bader charges (12 atoms, 576 k-points, spin-polarised): 52 s on 16 vCPUs (AMD EPYC)."]}}